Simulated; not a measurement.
{"formula": "HgF2", "space_group": "Fm-3m", "property": "relaxed structure and ground state", "method": {"name": "r²SCAN", "program": "ABINIT 10.8.3", "in_general": "The crystal is relaxed with density functional theory in ABINIT, a plane-wave PAW code, using r²SCAN, a meta-GGA functional, with spin. DFT starts from a learned potential's guess (PET-MAD or PET-OMat) where that lies near the starting structure, and from the starting structure too where the guess goes far. A few collinear magnetic orders are tried wherever a moment survives, and the relaxation keeps the starting symmetry unless such an order lowers it. All this is at 0 K, for perfectly ordered crystals, without zero-point energy, spin–orbit coupling, a Hubbard U or long-range dispersion forces. ABINIT's PAW files are the JTH set, which was made with PBE.", "caveats": ["With this program's PAW files, the formation energies of some oxides, nitrides and fluorides lay 0.04 to 0.07 eV per atom from another program's in tests."]}, "values": {"volume_Å3_per_atom": 14.26, "density_g_per_cm3": 9.26, "formation_energy_eV_per_atom": -1.601, "band_gap_eV": 1.45, "least_direct_gap_eV": 1.45, "magnetic_order": "none"}, "structure": {"cell": {"a": 5.552}, "sites": [["Hg", "4a", 0, 0, 0], ["F", "8c", 0.25, 0.25, 0.25]], "relaxed_in": "r²SCAN", "starting_structure": "a measured one from the Crystallography Open Database", "before_relaxation": {"space_group": "Fm-3m", "cell": {"a": 5.54}, "sites": [["Hg", "4a", 0, 0, 0], ["F", "8c", 0.25, 0.25, 0.25]]}}, "measured": ["Measured at an unlisted temperature: a = 5.540 Å (Ebert and Woitinek, Zeitschrift für anorganische und allgemeine Chemie, 1933; COD 1010580). Cells that old were often given in kX units, and so may be 0.2% too short. The relaxed volume is 0.7% larger."], "notes_on_the_results": {"notes": ["Relaxed HgF₂: space group Fm-3m, 3 atoms in the primitive cell, 14.26 Å³ per atom, 9.26 g/cm³", "Neighbours: Hg has 8 F at 2.40 Å [HgF₈ cube]. F has 4 Hg at 2.40 Å. The shortest Hg–Hg distance is 3.93 Å.", "Formation energy: −1.601 eV per atom, from solid Hg (space group R-3m) and F₂ molecules.", "Magnetism: no moments survive from a start with parallel spins.", "Band gap (r²SCAN): 1.45 eV, direct, at Γ."]}, "run_times": {"this_calculation": ["ABINIT, r²SCAN single point (3 atoms, 5×5×5 k-mesh, spin-polarised, light settings): 26 s on 16 vCPUs (Intel Xeon).", "The learned potential PET-OMat, finite-difference Hessian to precondition DFT's relaxation, 2 runs (3 atoms): 14 to 15 s each on 4 vCPUs (Intel Xeon).", "ABINIT, r²SCAN relaxation, 2 runs (3 atoms): 20 s (432 k-points, 1 step) and 28 s (5×5×5 k-mesh, 2 steps) on 16 vCPUs (Intel Xeon).", "ABINIT, r²SCAN single point with band energies (3 atoms, 6×6×6 k-mesh, bands at 70 k-points): 27 s on 16 vCPUs (Intel Xeon).", "Together these used 29 vCPU-minutes."]}}